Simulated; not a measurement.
{"material": "Li(110) on TaN-ended Ta₂N(−12−11) (ε-Fe₂N structure)", "family": "metal films on conducting carbides and nitrides", "design": {"metal": "Li(110)", "substrate": "Ta2N(-12-11):TaN"}, "interface": "Li(110) on TaN-ended Ta₂N(−12−11) (ε-Fe₂N structure)", "metal_structure": "bcc", "model": "A clean film on a clean face, at 0 K. It is strained to a common cell with at least six of its atoms to a layer, and never to a smaller one or a multiple of that, even where the two lattices match, so it usually meets the face at many different sites. The work of adhesion is the work to part them, or twice the metal's surface energy if that is less. The contact angle follows from it by the Young–Dupré equation.", "method": "r²SCAN+rVV10 with PAW at 450 eV, in the DFT code. The learned potential PET-MAD searched for the face's reconstruction and the film's placing, and DFT relaxed the lowest that it found, with the ceramic's lower half held and the film's outer layers rigid. There is no dipole correction. Each material's crystal and surface energy, and an insulator's band edges, were calculated once beforehand, and aren't among this design's timed runs.", "check_against_measurements": {"summary": "The work of adhesion was compared with published wetting, mostly read at second hand (Samsonov 1980, Xiao 1996, Nicholas 1998, Frage 2002, and others). Nearly all is of liquid drops, whose works were divided by 0.78, the median ratio of the liquids' measured tensions to the calculated surface energies. Only six pairs on these crystals were scored, too few for a verdict. Changes between Ag, Cu, Co and Ni on TiN were 0.89 J/m² off, against 1.68 for predicting none. The one change of substrate was 2.7 J/m² off, against a single doubtful angle for Co on ZrN, so the least change is supported only for a change of metal. On TiN and TiC, Ag, Cu, Co and Sn came out 0.5 to 1.2 J/m² too high. Pairs that reacted in the laboratory or were disputed were left out, though some are allowed here, such as Co on TiC. The angle was not scored, and the height is unchecked. Those six are all on the rock salt structure. Two that were found later, Cu on Mo₂C and Ag on Ti₂SnC, were missed by 0.1 and 0.2 J/m². The second was calculated to wet fully, so its value is just twice silver's surface energy. The other structures are unchecked, as are films of Sb, Bi and compounds.", "properties": {"work of adhesion": {"bar": "missed, with an error in a change of 1.30 J/m² where at most 0.45 was allowed, on 4 independent changes where 8 were needed", "least_change_taken_as_resolved": "1.5 J/m²"}}}, "warnings": ["This face's ending names its highest atoms, or an ionic crystal's highest cation, which needn't make up its whole outer plane."], "work_of_adhesion_J_per_m2": 1.1, "work_to_part_J_per_m2": 2.23, "work_to_part_before_sides_relax_J_per_m2": 2.32, "work_to_part_by_PET_MAD_J_per_m2": 2.15, "contact_angle_degrees": 0, "metal_surface_energy_J_per_m2": 0.55, "ceramic_surface_energy_mean_of_both_faces_J_per_m2": 2.78, "first_layer_above_highest_ceramic_atom_angstrom": 2.13, "first_layer_to_nearest_ceramic_atom": {"Li–Ta": {"least_angstrom": 2.93, "mean_angstrom": 2.98}, "Li–N": {"least_angstrom": 2.0, "mean_angstrom": 3.06}}, "in_the_top_angstrom_of_a_cell_of_the_bare_face": "2 N and 6 Ta", "area_angstrom2": 51.1, "film_principal_strains": [0.0467, -0.0474], "angle_as_laid_between_film_shortest_in_plane_bond_and_face_shortest_repeat_degrees": 24.0, "k_mesh": [4, 4, 1], "crystals": ["Ta₂N is indexed in P-31m, with a = 5.279 Å, c = 4.921 Å, as DFT relaxed it. It started from the Materials Project's entry mp-1079438, which PET-MAD relaxed first."], "structure_relaxed_by_PET_MAD": {"cell_angstrom": [[-1.424, 7.075, 0.0], [-7.217, 0.0, 0.0], [0.0, 0.0, 28.519]], "elements": ["Ta", "Ta", "Ta", "N", "N", "Ta", "Ta", "Ta", "N", "Ta", "Ta", "Ta", "N", "N", "Ta", "Ta", "Ta", "N", "Ta", "Ta", "Ta", "N", "N", "Ta", "Ta", "Ta", "N", "Ta", "Ta", "Ta", "N", "N", "Ta", "Ta", "Ta", "N", "Li", "Li", "Li", "Li", "Li", "Li", "Li", "Li", "Li", "Li", "Li", "Li", "Li", "Li", "Li", "Li", "Li", "Li", "Li", "Li", "Li", "Li", "Li", "Li"], "positions_angstrom": [[-6.67, 5.493, 13.55], [-1.347, 3.178, 13.583], [-3.365, 0.738, 13.593], [-1.585, 5.267, 13.53], [-5.464, 0.539, 13.528], [-5.751, 2.677, 13.268], [-3.756, 5.112, 13.271], [-0.356, 0.296, 13.184], [-1.877, 1.555, 12.32], [-3.376, 2.766, 11.335], [-1.477, 5.139, 11.302], [-5.325, 0.437, 11.303], [-5.52, 2.576, 11.169], [-3.611, 4.909, 11.172], [-3.784, 7.064, 10.939], [-7.665, 2.316, 10.933], [-5.745, 4.707, 10.954], [-7.219, 5.912, 9.966], [-0.046, 0.038, 8.975], [-5.332, 2.397, 8.974], [-3.403, 4.754, 8.974], [-3.608, 6.893, 8.788], [-7.47, 2.177, 8.788], [-7.63, 4.303, 8.619], [-5.725, 6.631, 8.619], [-2.381, 1.95, 8.574], [-3.9, 3.191, 7.622], [-5.412, 4.431, 6.736], [-3.42, 6.739, 6.606], [-7.279, 2.023, 6.606], [-7.477, 4.166, 6.297], [-5.561, 6.509, 6.298], [-4.422, 1.505, 6.499], [-2.348, 4.039, 6.504], [-7.742, 6.339, 6.347], [-0.527, 0.43, 5.5], [-7.09, 7.792, 15.528], [-9.975, 8.415, 15.836], [-12.338, 10.11, 15.533], [-7.961, 10.77, 15.88], [-10.451, 12.485, 15.524], [-11.881, 6.016, 15.904], [-7.03, 5.859, 17.994], [-9.864, 6.634, 18.229], [-12.322, 8.216, 17.942], [-7.938, 8.992, 18.235], [-10.381, 10.589, 17.924], [-13.22, 11.358, 18.281], [-7.579, 7.363, 20.563], [-10.222, 8.542, 20.563], [-12.865, 9.721, 20.563], [-8.291, 10.9, 20.563], [-10.934, 12.08, 20.563], [-12.153, 6.184, 20.563], [-7.223, 5.594, 23.019], [-9.866, 6.773, 23.019], [-12.509, 7.953, 23.019], [-7.935, 9.132, 23.019], [-10.578, 10.311, 23.019], [-13.221, 11.49, 23.019]]}, "structure_relaxed_by_DFT": {"cell_angstrom": [[-1.424, 7.075, 0.0], [-7.217, 0.0, 0.0], [0.0, 0.0, 28.519]], "elements": ["Ta", "Ta", "Ta", "N", "N", "Ta", "Ta", "Ta", "N", "Ta", "Ta", "Ta", "N", "N", "Ta", "Ta", "Ta", "N", "Ta", "Ta", "Ta", "N", "N", "Ta", "Ta", "Ta", "N", "Ta", "Ta", "Ta", "N", "N", "Ta", "Ta", "Ta", "N", "Li", "Li", "Li", "Li", "Li", "Li", "Li", "Li", "Li", "Li", "Li", "Li", "Li", "Li", "Li", "Li", "Li", "Li", "Li", "Li", "Li", "Li", "Li", "Li"], "positions_angstrom": [[-6.678, 5.491, 13.523], [-1.356, 3.198, 13.546], [-3.394, 0.735, 13.558], [-1.624, 5.277, 13.538], [-5.49, 0.564, 13.534], [-5.745, 2.684, 13.235], [-3.763, 5.098, 13.236], [-0.378, 0.305, 13.224], [-1.89, 1.555, 12.331], [-3.385, 2.773, 11.312], [-1.473, 5.155, 11.284], [-5.338, 0.43, 11.284], [-5.519, 2.576, 11.155], [-3.612, 4.905, 11.156], [-3.807, 7.065, 10.94], [-7.675, 2.337, 10.937], [-5.736, 4.697, 10.91], [-7.211, 5.906, 9.964], [-0.046, 0.038, 8.975], [-5.332, 2.397, 8.974], [-3.403, 4.754, 8.974], [-3.608, 6.893, 8.788], [-7.47, 2.177, 8.788], [-7.63, 4.303, 8.619], [-5.725, 6.631, 8.619], [-2.381, 1.95, 8.574], [-3.9, 3.191, 7.622], [-5.412, 4.431, 6.736], [-3.42, 6.739, 6.606], [-7.279, 2.023, 6.606], [-7.477, 4.166, 6.297], [-5.561, 6.509, 6.298], [-4.422, 1.505, 6.499], [-2.348, 4.039, 6.504], [-7.742, 6.339, 6.347], [-0.527, 0.43, 5.5], [-7.109, 7.776, 15.523], [-10.059, 8.39, 15.81], [-12.341, 10.103, 15.547], [-8.003, 10.766, 15.861], [-10.444, 12.497, 15.523], [-11.962, 5.956, 15.876], [-7.093, 5.838, 17.976], [-9.893, 6.653, 18.173], [-12.393, 8.175, 17.974], [-7.969, 9.008, 18.183], [-10.427, 10.572, 17.951], [-13.235, 11.364, 18.256], [-7.571, 7.362, 20.505], [-10.214, 8.541, 20.505], [-12.857, 9.72, 20.505], [-8.283, 10.899, 20.505], [-10.926, 12.078, 20.505], [-12.145, 6.182, 20.505], [-7.215, 5.593, 22.962], [-9.858, 6.772, 22.962], [-12.501, 7.951, 22.962], [-7.927, 9.13, 22.962], [-10.57, 10.309, 22.962], [-13.213, 11.488, 22.962]]}, "work_of_adhesion_is_capped": "The calculated work to part is larger than the metal's own work of cohesion, so the work of adhesion is the latter. The work to part is the interface's, and a margin of under about 0.1 J/m² doesn't settle which would break first.", "run_times": ["search of a film's placings with PET-MAD (60 atoms): 38 s on 16 vCPUs (AMD EPYC).", "r²SCAN+rVV10 relaxation of a slab, 5 runs (24 to 60 atoms): 36 to 180 s each on 16 vCPUs (AMD EPYC, Intel Xeon)."]}